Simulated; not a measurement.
{"formula": "Be5Te3Se2", "space_group": "I-4m2", "property": "vacancy", "of": {"defect": "Se vacancy", "charge": 0}, "method": {"name": "r²SCAN supercell, relaxed in a fixed cell", "program": "dft", "known_error": "In 25 pure metals the vacancy's energy was 0.3 eV from the measured one on average and up to 1.1 eV off, and five vacancies other than O's in compounds with a gap were 0.2 to 1.1 eV too low; no alloy or metallic compound was checked, and of magnetic compounds only two oxides, whose O vacancies were 0.3 and 0.9 eV too high."}, "notes": ["It is in a supercell of 90 atoms that repeats every 11.6 Å.", "In the compound the chemical potential of Se is at most its element's, and wherever it is lower, the vacancy costs less by as much.", "Only the neutral defect was calculated, though in a crystal with a gap a charged one may cost less.", "The values leave out spin–orbit coupling.", "The remaining notes are on the crystal's structure and ground state.", "The gap in r²SCAN is typically 20 to 30% too narrow, by our tests.", "With spin–orbit coupling a gap in r²SCAN is usually too narrow, so it needn't be nearer the real one than the gap without."], "values": {"formation_energy_with_its_atom_put_in_its_element_eV": 5.41, "the_same_with_no_atom_moved_eV": 5.48, "element_as": "trigonal Se (space group P3_121)", "change_of_net_moment_muB": 0.0}, "structure": {"cell": {"a": 3.871, "c": 27.197}, "sites": [["Be", "2a", 0, 0, 0], ["Be", "4e", 0, 0, 0.1968], ["Be", "4e", 0, 0, 0.4098], ["Te", "2c", 0, 0.5, 0.25], ["Te", "4f", 0, 0.5, 0.6437], ["Se", "4f", 0, 0.5, 0.0451]], "relaxed_in": "r²SCAN", "starting_structure": "a calculated one, made by putting other elements into a structure from the Materials Project or the Crystallography Open Database and relaxing it with the learned potential PET-OMat"}, "ground_state": {"method": "r²SCAN", "program": "dft", "energy_above_hull_meV_per_atom": 34, "magnetic_order": "none"}, "notes_on_the_results": {"notes": ["Relaxing moves the nearest atoms: 4 Be by 0.05 Å inwards on average.", "The crystal's gap in r²SCAN is 2.33 eV, and the vacancy leaves 2.0 electrons in it, about 0.6 eV above the valence band.", "A learned potential (PET-OMat) gave DFT its first guess, and found no other low minimum by pushing the atoms around this vacancy."]}, "run_times": {"this_property": ["The learned potential PET-OMat, relaxations of a supercell with a vacancy (89 atoms, 1 defect position): 41 s on 16 vCPUs (AMD EPYC).", "r²SCAN relaxation in a fixed cell, 2 runs (9 k-points, 4 steps): 40 s (89 atoms) and 46 s (90 atoms) on 16 vCPUs (AMD EPYC).", "r²SCAN single point, 4 runs (89 atoms, 9 k-points): from 32 s to 62 s (spin-polarised) on 16 vCPUs (AMD EPYC), summing to 3.1 min.", "r²SCAN single point (10 atoms, 81 k-points): 8 s on 4 vCPUs (AMD EPYC).", "Together these used 85 vCPU-minutes.", "Its runs, timed or not, include those on the perfect crystal, but not any shared ones behind its element's energy."]}}